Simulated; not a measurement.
{"formula": "CoC8O4F4·4H2O", "space_group": "P-1", "property": "orbital make-up of the electronic states", "method": {"name": "r²SCAN+U+rVV10 (U = 2.3 eV on Co), with Löwdin's projections of the states", "program": "our DFT code", "known_error": "In our tests on eleven compounds of Cr to Ni, VASP's U, which acts on other orbitals than our DFT code's, gave the d states 1 to 9 points more of the valence edge, in one made the lowest empty state another band's, and moved the d states' centre up by up to 0.4 eV and the anion's p down by up to 0.6 in the five where those were compared, while another choice of orbitals often changes a share by 10 to 60% of itself."}, "notes": ["Our DFT code projects the states on free atoms' orbitals, made orthogonal by Löwdin's method, and our own script averages over energy, so counts and shares are approximate.", "A shell's centre is the mean energy of the middle 80% of its filled states, over all its element's atoms, and its marks are the means around their 10% and 90% points. Its count includes its share of the bonds, so a formally empty shell has one too.", "What a shell has below the lowest energy that is counted, as in the 2s bands of N, O and F, is left out, so its count can be short.", "Energies are from the valence-band top, and states are counted down to −12 eV. A shell may have gaps between its marks, so its centre is a mean and needn't be a level. Weight in a distant band can pull a mark far out, and the centre too.", "The U lowers the filled states of the shell that it acts on and raises the empty ones, so these figures depend on its size.", "The shares of the highest filled and the lowest empty state are means over any states that are degenerate with them. Those within 0.3 eV can differ, since a flatter band nearby can outweigh that state.", "The rest of the states lies in shells that aren't named, such as most elements' outer s, or in no orbital, as between the atoms. Most metals' empty p shells aren't projected on, so their neighbours' counts and shares take in part of that weight.", "The remaining notes are on the crystal's structure and ground state.", "In our tests on oxides, the gap in r²SCAN with a U missed measured ones by 0.5 eV on average, and was about as often too wide as too narrow.", "r²SCAN+U+rVV10 can choose the wrong magnetic order, or give one to a crystal that really has none."], "caution": "The crystal's structure or ground state is in some doubt; see the notes after the results.", "structure": {"cell": {"a": 5.054, "b": 6.43, "c": 9.004, "alpha": 73.03, "beta": 91.15, "gamma": 74.65}, "sites": [["Co", "1a", 0, 0, 0], ["H", "2i", 0.1611, 0.174, 0.2119], ["H", "2i", 0.188, 0.5882, 0.0853], ["H", "2i", 0.3152, 0.6545, 0.9283], ["H", "2i", 0.4255, -0.0003, 0.1793], ["C", "2i", 0.1845, 0.3652, 0.7625], ["C", "2i", 0.3428, 0.4364, 0.6259], ["C", "2i", 0.3824, 0.3262, 0.5127], ["C", "2i", 0.4614, 0.6128, 0.6085], ["O", "2i", 0.0221, 0.5192, 0.8025], ["O", "2i", 0.2273, 0.1549, 0.8262], ["O", "2i", 0.2244, 0.0395, 0.1792], ["O", "2i", 0.2936, 0.6901, 0.0254], ["F", "2i", 0.264, 0.163, 0.5161], ["F", "2i", 0.4339, 0.7263, 0.7134]], "relaxed_in": "r²SCAN+U+rVV10 (U = 2.3 eV on Co)", "starting_structure": "a measured one from the Crystallography Open Database"}, "values": {"filled_shells": {"Co 3d": {"electrons_per_atom": 7.2, "centre_eV": -1.98, "lower_mark_eV": -5.1, "upper_mark_eV": -0.1}, "H 1s": {"electrons_per_atom": 0.4, "centre_eV": -7.72, "lower_mark_eV": -8.9, "upper_mark_eV": -4.7}, "C 2p": {"electrons_per_atom": 2.1, "centre_eV": -5.71, "lower_mark_eV": -9.6, "upper_mark_eV": -0.8}, "O 2p": {"electrons_per_atom": 4.9, "centre_eV": -4.07, "lower_mark_eV": -8.1, "upper_mark_eV": -1.3}, "F 2p": {"electrons_per_atom": 5.2, "centre_eV": -6.21, "lower_mark_eV": -9.5, "upper_mark_eV": -3.4}}, "shares_within_0.3_eV_of_the_valence_band_top_percent": {"Co 3d": 71, "O 2p": 23, "C 2p": 4, "F 2p": 1, "the rest": 1}, "shares_within_0.3_eV_of_the_conduction_band_bottom_percent": {"C 2p": 72, "O 2p": 19, "F 2p": 3, "Co 3d": 2, "the rest": 4}, "shares_of_the_highest_filled_state_percent": {"Co 3d": 77, "O 2p": 18, "C 2p": 4, "F 2p": 1, "the rest": 1}, "shares_of_the_lowest_empty_state_percent": {"C 2p": 69, "O 2p": 16, "Co 3d": 8, "F 2p": 3, "the rest": 4}, "other_spins_edge_below_the_valence_band_top_eV": 0.14, "other_spins_edge_above_the_conduction_band_bottom_eV": 0.0, "top_and_bottom_have_opposite_spins": false}, "ground_state": {"method": "r²SCAN+U+rVV10", "program": "our DFT code", "energy_above_hull_meV_per_atom": 202, "magnetic_order": "ferromagnetic", "kind_of_order_is_decided_in_this_method": false}, "notes_on_the_results": {"notes": ["The remaining notes are on the crystal's structure and ground state.", "Its volume ends 7% smaller than in the measured structure from which it began. The calculation leaves out thermal and zero-point expansion.", "The magnetic order is undecided, since the lowest states are too close to rank with confidence.", "The electrons with a U may settle in several states, and this is the lowest that a search found in this cell."]}, "run_times": {"this_property": ["Our DFT code, r²SCAN+U+rVV10 single point with density of states (29 atoms, 75 k-points, 840-point k-mesh for the density of states, spin-polarised): 2.7 min on 16 vCPUs (AMD EPYC)."]}}